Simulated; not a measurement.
{"property": "core-level binding energies and their shifts (XPS)", "surface": "zinc-blende ZnS(110), with one H₂S for each top Zn, a third of them split into SH and H", "species": "What this step leaves on the surface.", "step": "First ligand exchange, on zinc-blende ZnS(110), with one H₂S for each top Zn, a third of them split into SH and H: HfCl₄ binds at S–H and loses Cl as HCl", "equation": "S–H* + HfCl₄ → S–HfCl₃* + HCl", "notation": "A star marks what is bound to the surface.", "molecules": ["HfCl₄, hafnium tetrachloride", "HCl, hydrogen chloride"], "series": ["Core levels after a step on several surfaces: HfCl₄ binds at X–H and loses Cl as HCl, changing the surface", "Core levels after a step on zinc-blende ZnS(110), with one H₂S for each top Zn, a third of them split into SH and H: MCl₄ binds at S–H and loses Cl as HCl, changing the central atom M", "Core levels after a step on zinc-blende ZnS(110), with one H₂S for each top Zn, a third of them split into SH and H: HfL₄ binds at S–H and loses L as HL, changing the ligand L"], "slab": "The slab was cut from the bulk crystal, with 5 atomic layers and a bare, relaxed back. The lowest 2 are held. The top's arrangement is the lowest in DFT of several that annealing with the learned potential PET-MAD-S proposed. Here its cell has 30 Zn, 36 S, 11 H, Hf and 3 Cl in all, on 1.22 nm², which makes 0.82 of the added species per nm². Its whole H₂S molecules would probably leave at the temperatures of deposition. The clean face is metastable, as a rearranged form of a slab of 78 atoms lies about 0.1 eV lower in r²SCAN+rVV10.", "definition": "A binding energy is the energy that takes one electron out of that atom's core shell, with the other electrons relaxed and the nuclei held, as in the main line of an X-ray photoelectron spectrum (XPS). It counts from the clean face's vacuum level, with the substrate's own lines held where they are on the clean face, as spectra are aligned in practice. A measured spectrum counts from the sample's Fermi level, and so lies several eV lower, so it's the distances between the lines here, the substrate's included, that compare with one. A shift is this line less the other, so that a positive one is a higher binding energy. Its initial-state part is the change in the depth of the shell's Kohn–Sham level without a hole, and its final-state part is the rest, which is negative where the hole is better screened. Satellites, multiplets and vibrations are left out.", "method": "Plane-wave PAW DFT in VASP 6.6.1, in r²SCAN, HSE06 and PBEsol, all on that one structure, with a cutoff of 450 eV, real-space projectors, Gaussian smearing of 0.05 eV, a shifted 2×2 mesh, and the Coulomb kernel cut off across the vacuum. The PAW files are Zn, S_GW, H, Hf_sv_GW and Cl_GW. Each energy is the difference of two self-consistent total energies, with and without the hole (ΔSCF). The hole is spherical and has no spin, and the rest of the core is frozen. The runs have no spin. The electron leaves the slab. Our own classical correction turns the thin slab, with a hole in every cell, into a thick solid with one hole. It treats the hole as a charge in a layered dielectric (after Komsa and Pasquarello, Phys. Rev. Lett. 110, 095505, 2013), whose permittivity is the slab's own answer to a field in r²SCAN. With a hole the bands' fillings are held, with few or no empty bands, so VASP's warnings of too few bands and of their order are expected. The energy is minimised until a step gains under 3 meV, or for at most 16 steps (twice, if those still gain over 30), in PBEsol from the ground state's orbitals, and then in each other functional from the last one's. That aims at the state which grows out of the ground state, though where the hole pulls an empty level down, electrons can drift into it. HSE06 took one point of that mesh, plus r²SCAN's change from there to the whole mesh. Charges are Bader's, from critic2, and count the hole's own. They're only a rough guide to a shift, since a hole makes its atom's basin swell, and the border between two atoms of one element moves easily. So a species' gain of Bader electrons overstates what the hole draws from the slab, most of all where its atom is bonded to the surface. A bond here is a distance within about 0.4 Å of the sum of two covalent radii.", "scale": "The calculation gives only differences, so each functional is made to match one measured line of each element, which no shift depends on: Hf 4f7/2 at 14.2 eV from the Fermi level in hafnium (as given by the X-Ray Data Booklet), with HSE06 made to match r²SCAN on HfCl4 gas instead; Cl 2p3/2 at 207.39 eV in HCl gas (as given by Beach, 1985); S 2p3/2 at 170.2 eV in H2S gas (as given by Jolly, 1980); Zn 2p3/2 at 1021.8 eV from the Fermi level in zinc (as given by the X-Ray Data Booklet), with HSE06 made to match r²SCAN on ZnMe2 gas instead. ", "known_errors": "Our lab check was on bare and ended faces of Si, Ge, diamond and SiC, small organic molecules on Si and Ge, and bare III–V faces. r²SCAN missed 31 measured shifts between two lines of one element in one sample by 0.12 eV on average, or 25% of their mean size (HSE06 by 0.12 eV and PBEsol by 0.14 eV), and by 0.6 at most, and had the right sign in 24 of the 25 of 0.2 eV or more. It missed 6 distances between lines of unlike elements by 0.17 eV on average, or 0.06% (HSE06 by 0.16 eV and PBEsol by 0.24 eV), and by 0.3 at most. In a change of those from one species or surface to another it missed by 0.23 eV, or 25% of the changes' mean size. That met our own marks. It had no case like this one, with such a species on this sort of substrate, so these values' errors may be larger. A transition metal's own line in a compound is less sure: r²SCAN missed 6 measured shifts of Ti, Cr, Fe and Co between gases by 0.45 eV on average, or 18% (HSE06 by 0.30 eV). The scale of Hf and Zn is set in a metallic crystal, and carries over to other materials less well. On such scales r²SCAN's binding energies of gases were off from measurements by -0.1 to +0.1 eV for Sn, -1.2 to -0.3 eV for Ti, -1.1 to -0.3 eV for Cr, +0.3 to +0.4 eV for Fe and +0.2 to +0.9 eV for Co (at most 0.3%), and no other element was tested. A distance between such a line and another element's has that error too, and shifts between like compounds should be surer. On the molecules by which we chose the PAW files, r²SCAN's shifts differed on average from those of all-electron PySCF, whose whole core relaxes, by 0.04 eV for Hf (2%; 3 molecules; 0.25 eV in the final-state part alone), 0.09 eV for Cl (3%; 7 molecules; 0.03 eV in the final-state part alone), 0.29 eV for S (6%; 6 molecules; 0.05 eV in the final-state part alone) and 0.14 eV for Zn (6%; 3 molecules; 0.29 eV in the final-state part alone). In tests on a few insulators and semiconductors, a line moved by 0.03 eV on average and 0.16 at most with the holes twice as far apart, at the same coverage (21 holes, in PBEsol); by 0.03 eV on average and 0.10 at most with a thicker slab (9 holes, in PBEsol); by 0.01 eV on average and 0.08 at most with a finer k-mesh (15 holes, in PBEsol); by 0.03 eV on average and 0.13 at most with a cutoff of 600 eV and exact projectors (9 holes, in r²SCAN). Between our thin slabs of one compound, the distance of the substrate's own lines from each other varies by up to about 0.4 eV (0.7 in SrTiO₃). No shift of a surface species from a free molecule was checked against measurements, and such a one also has the error of the face's vacuum level. The lines are for this coverage, and include the field of the species in the other cells. In three PBEsol tests outside metals, a quarter of the coverage moved a line by 0.14 to 0.37 eV, or 14 to 27% of the species' change to the vacuum level. A line also depends on its structure: bonds 0.02 Å shorter moved one molecule's Hf 4f by 0.22 eV.", "substrate": {"about": "Its own lines are of a hole on one atom near the clean slab's middle, which is only 6 Å under its outermost atoms, moved by their initial-state shifts to the mean of that element's atoms there.", "binding_energy_eV": {"Zn 2p3/2": {"r²SCAN": 1026.57, "HSE06": 1026.63, "PBEsol": 1026.46}, "S 2p3/2": {"r²SCAN": 166.37, "HSE06": 166.36, "PBEsol": 166.47}}, "electronic_permittivity_in_the_slab's_middle_in_r²SCAN": 5.5, "change_of_the_vacuum_level_from_the_clean_face's_in_r²SCAN_eV": 0.69}, "lines": [{"line": "Hf 4f7/2", "atom": "Hf1", "which_is": "Hf in Cl3Hf, bonded to 3 Cl, and to 3 S of the surface", "atoms_like_it_with_itself": 1, "bond_lengths_ang": {"Cl": [2.35, 2.35, 2.39], "surface S": [2.65, 2.69, 2.77]}, "height_over_the_clean_face's_outermost_heavy_atom_ang": 0.8, "doubt": "Its energy was slow to settle, probably as electrons drifted into a level that the hole pulls down. So every functional's value may include some or all of that transfer, and a measured line may be split, or lie higher. ", "binding_energy_eV": {"r²SCAN": 21.91, "HSE06": 21.93, "PBEsol": 21.48}, "shifts": [{"from": "free HfCl4's Hf bonded to 4 Cl", "eV": {"r²SCAN": -2.36, "HSE06": -2.33, "PBEsol": -2.41}, "initial-state_part_in_r²SCAN_eV": -0.68, "final-state_part_in_r²SCAN_eV": -1.68}], "in_r²SCAN": {"bader_charge_without_and_with_the_hole_e": [2.33, 2.25], "species'_gain_of_bader_electrons_with_the_hole": 0.55, "correction_for_the_hole's_images_already_included_eV": 2.81}}, {"line": "Cl 2p3/2", "atom": "Cl2", "which_is": "Cl in Cl3Hf, bonded to Hf", "atoms_like_it_with_itself": 3, "bond_lengths_ang": {"Hf": [2.35]}, "height_over_the_clean_face's_outermost_heavy_atom_ang": 1.7, "binding_energy_eV": {"r²SCAN": 203.39, "HSE06": 203.39, "PBEsol": 203.41}, "shifts": [{"from": "free HfCl4's Cl bonded to Hf", "eV": {"r²SCAN": -2.74, "HSE06": -2.76, "PBEsol": -2.73}, "initial-state_part_in_r²SCAN_eV": -1.28, "final-state_part_in_r²SCAN_eV": -1.46}], "in_r²SCAN": {"bader_charge_without_and_with_the_hole_e": [-0.61, 0.07], "species'_gain_of_bader_electrons_with_the_hole": 0.24, "correction_for_the_hole's_images_already_included_eV": 2.91}}, {"line": "S 2p3/2", "atom": "S3", "which_is": "surface S bonded to H and Zn, and to Hf of the species", "atoms_like_it_with_itself": 2, "bond_lengths_ang": {"H": [1.34], "Zn": [2.29], "species Hf": [2.65]}, "height_over_the_clean_face's_outermost_heavy_atom_ang": -0.3, "binding_energy_eV": {"r²SCAN": 167.17, "HSE06": 167.18, "PBEsol": 167.17}, "shifts": [{"from": "the substrate's own line", "eV": {"r²SCAN": 0.8, "HSE06": 0.82, "PBEsol": 0.7}, "initial-state_part_in_r²SCAN_eV": 0.04, "final-state_part_in_r²SCAN_eV": 0.76}], "in_r²SCAN": {"bader_charge_without_and_with_the_hole_e": [-0.53, -0.36], "range_of_the_like_atoms'_initial-state_shifts_from_this_one_eV": [0.0, 0.12], "correction_for_the_hole's_images_already_included_eV": 2.69}}, {"line": "S 2p3/2", "atom": "S4", "which_is": "surface S bonded to 3 Zn, and to Hf of the species", "atoms_like_it_with_itself": 1, "bond_lengths_ang": {"Zn": [2.35, 2.37, 2.38], "species Hf": [2.77]}, "height_over_the_clean_face's_outermost_heavy_atom_ang": -1.7, "binding_energy_eV": {"r²SCAN": 166.55, "HSE06": 166.56, "PBEsol": 166.64}, "shifts": [{"from": "the substrate's own line", "eV": {"r²SCAN": 0.18, "HSE06": 0.19, "PBEsol": 0.17}, "initial-state_part_in_r²SCAN_eV": 0.12, "final-state_part_in_r²SCAN_eV": 0.06}], "in_r²SCAN": {"bader_charge_without_and_with_the_hole_e": [-1.02, -0.65], "correction_for_the_hole's_images_already_included_eV": 2.57}}], "agreement_of_the_functionals": {"shifts_whose_sign_they_agree_on": 4, "shifts_whose_sign_they_disagree_on": 0, "their_mean_span": "0.06 eV, or 4% of the shifts' mean size"}, "clean_face's_top_atoms'_binding_energies_in_r²SCAN_eV": ["S bonded to 2 H and Zn, 0.1 Å deep: 168.48", "S bonded to H and Zn, 0.0 Å deep: 166.49", "S bonded to H and 3 Zn, 2.2 Å deep: 167.68", "S bonded to 3 Zn, 1.9 Å deep: 166.10", "S bonded to 4 Zn, 3.8 Å deep: 166.49"], "structure": {"about": "In Å, with z along the outward normal. The atoms with lines are numbered, and the rest of the species and the slab's nearest atoms follow.", "cell_ang": [[11.391, 0.0, 0.0], [0.0, 10.739, 0.0], [0.0, 0.0, 23.0]], "atoms": ["Hf1 0.00 0.00 0.00", "Cl2 -1.57 1.52 0.87", "S3 1.91 -1.48 -1.10", "S4 -0.20 1.13 -2.52", "Cl 1.88 1.30 0.68", "Cl 0.02 -1.51 1.80", "H 2.00 -2.41 -0.14", "Zn 1.85 -2.84 -2.94", "Zn 1.49 2.76 -2.62", "Zn -2.17 2.43 -2.73", "Zn -0.19 -0.04 -4.59", "H 1.07 3.53 0.01", "S -2.06 -1.48 -0.90", "H 3.55 0.59 -1.85", "H -1.89 -2.52 -0.06", "S -2.28 4.00 -0.88", "H -0.93 4.25 -0.90", "H 4.21 3.42 -0.44", "S 1.45 4.35 -0.99"]}, "run_times": ["the ground state of a slab in VASP, in PBEsol and then r²SCAN, with its answer to a field (81 atoms): 819 s on 16 vCPUs (AMD EPYC).", "the ground state of a slab in VASP, in PBEsol and then r²SCAN and then HSE06 (81 atoms): 1,966 s on 16 vCPUs (Intel Xeon).", "a core hole of a slab in VASP, in PBEsol and then r²SCAN, 4 runs (81 atoms): 445 to 643 s each on 16 vCPUs (AMD EPYC).", "a core hole of a slab in VASP, in PBEsol and then r²SCAN and then HSE06, 4 runs (81 atoms): 860 to 1,630 s each on 16 vCPUs (AMD EPYC)."]}